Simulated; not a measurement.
{"formula": "CaH2", "space_group": "Pnma", "property": "point defect", "of": {"defect": "interstitial Cu"}, "method": {"name": "HSE06 supercell at one k-point, with the atoms held where r²SCAN left them after a search in PBEsol, and corrected for its size", "program": "VASP 6.6.1, with our DFT code for the band gap and the permittivities, and pydefect 0.10.1 for the correction", "known_error": "Twelve levels of V to Ni in five semiconductors, none an oxide or halide, lay 0.2 eV too near the valence band on average and up to 0.75."}, "notes": ["Charges from +3 to −1 were calculated, in a supercell of 72 atoms whose images lie 9.6 Å apart. There, at one mean-value k-point, away from Γ, VASP relaxed 15 defect structures with PBEsol, and then, with r²SCAN, the best at each charge that the defect held. A relaxation stops, often at its first step in the second functional, once it is predicted to gain under 4 meV more in the first or 8 meV in the second, and that gain is counted. One that runs out of steps may have up to 50 meV left. The size correction (after Kumagai and Oba) uses a static permittivity of 10.5 to 11.1 by axis.", "VASP then ran HSE06 on five of the defect's structures and on the perfect cell, with the atoms held. Those are the states that were stable in r²SCAN or might become so, with any other spin that lay lowest in PBEsol but that neither of the two could hold, and the hybrid hasn't tested any other charge. The valence-band top is the perfect cell's highest level, moved by r²SCAN's step from its k-point to the true top, and the gap of 4.1 eV is HSE06's by our DFT code.", "Each charge's spin was chosen at a k-point that splits degenerate levels, and in PBEsol unless another came close there, so a higher one may be the true one. Only its likeliest places were calculated, so a lower one may have been missed. Only the nearest neighbours are listed, so longer bonds may be left out.", "The remaining notes are on the crystal's structure and ground state.", "The gap in r²SCAN is typically 20 to 30% too narrow, by our tests."], "caution": "Some of these results are doubtful; see the notes after them.", "structure": {"cell": {"a": 5.888, "b": 3.555, "c": 6.759}, "sites": [["Ca", "4c", 0.2392, 0.25, 0.1111], ["H", "4c", 0.3557, 0.25, 0.4278], ["H", "4c", 0.4737, 0.25, 0.8238]], "relaxed_in": "r²SCAN", "starting_structure": "a measured one from the Crystallography Open Database"}, "values": {"host_band_gap_eV": 4.05, "stable_charges": [3, 2, 1, -1], "transition_levels": [{"charges": "+3/+2", "above_valence_band_eV": 0.2, "below_conduction_band_eV": 3.85}, {"charges": "+2/+1", "above_valence_band_eV": 0.74, "below_conduction_band_eV": 3.31}, {"charges": "+1/-1", "above_valence_band_eV": 3.61, "below_conduction_band_eV": 0.45}]}, "ground_state": {"method": "r²SCAN", "program": "our DFT code", "energy_above_hull_meV_per_atom": 0, "magnetic_order": "none"}, "notes_on_the_results": {"notes": ["As the Fermi level rises through the gap, the defect's charge goes from +3 to +2, then +1, then −1. (+3/+2) lies 0.20 eV above the valence-band top and 3.85 eV below the conduction-band bottom. (+2/+1) lies 0.74 eV above the valence-band top and 3.31 eV below the conduction-band bottom. (+1/−1) lies 3.61 eV above the valence-band top and 0.45 eV below the conduction-band bottom. It takes more than one electron at once (negative U), and there the charge 0 lies 0.14 eV higher.", "Counting from the valence-band top, the study from r²SCAN's energies, in the same gap, has (+3/+2) at 0.30 eV; (+2/+1) at 0.83 eV; (+1/−1) at 3.52 eV.", "At a charge of +1, it has 4 H at 1.61 to 1.64 Å. At a charge of +2, with one unpaired electron and 53% of the atoms' spin on one Cu, it has 5 H at 1.59 to 1.66 Å. At a charge of −1, it has 3 H at 1.75 to 1.92 Å, and one H atom has moved 1.6 Å off its site. At a charge of +3, it has 5 H at 1.52 to 1.61 Å.", "Where Cu has a partly filled d or f shell, its levels are less sure, since its structures and spins come from semilocal functionals, and a hybrid too can misplace such a shell. That near the valence-band top, and at so high a charge, (+3/+2) may not lie in the gap at all, given the error of the correction for the cell's size.", "In the study in r²SCAN, the last hole at a charge of +3 is bound hardly more deeply, if at all, than one that traps itself in the perfect crystal, which gains 0.31 eV with its self-interaction avoided. So it may belong or pass to the host, and that charge may not be stable. HSE06 often makes so wide a gap too narrow, by a few tenths of an eV or, in the widest, by over 2 eV, so levels may lie further from one edge or both than is given, and one just inside the true gap may be missed.", "The remaining notes are on the crystal's structure and ground state.", "Only estimates put some other structures of this formula higher, so one may still be lower. They rest partly on a stored DFT result in VASP's r²SCAN, shifted by a fit to the scale of our DFT code's r²SCAN, and partly on a structure that a learned potential relaxed, and DFT didn't."]}, "run_times": {"this_property": ["Our DFT code, r²SCAN single point (12 atoms, 60 k-points): 5 s on 4 vCPUs (AMD EPYC).", "Our DFT code, HSE06 single point with band energies (12 atoms, 54 k-points, bands at 5 k-points): 27 s on 16 vCPUs (AMD EPYC).", "Our DFT code, r²SCAN single point with band energies (12 atoms, 160 k-points, bands at 4 k-points): 8 s on 4 vCPUs (AMD EPYC).", "Our DFT code, r²SCAN DFPT Γ-point phonons, permittivity and Born charges with their ground state (12 atoms, 60 k-points, further k-points of its own for the field's response): 12 s on 16 vCPUs (AMD EPYC).", "pydefect, finite-size charge corrections, 21 runs: 2 to 4 s each on 4 vCPUs (AMD EPYC), summing to 55 s.", "Its runs, timed or not, include those on the perfect crystal, and the semilocal search for the defect's structures."]}}